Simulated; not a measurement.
{"material": "Be(0001) on N-ended Ta₂N(11−21) (ε-Fe₂N structure)", "family": "metal films on ceramics with which they would react", "design": {"metal": "Be(0001)", "substrate": "Ta2N(11-21):N"}, "interface": "Be(0001) on N-ended Ta₂N(11−21) (ε-Fe₂N structure)", "metal_structure": "hcp", "model": "A clean film on a clean face, at 0 K. It is strained to a common cell with at least six of its atoms to a layer, and never to a smaller one or a multiple of that, even where the two lattices match, so it usually meets the face at many different sites. The work of adhesion is the work to part them, or twice the metal's surface energy if that is less. The contact angle follows from it by the Young–Dupré equation.", "method": "r²SCAN+rVV10 with PAW at 450 eV, in the DFT code. The learned potential PET-MAD searched for the face's reconstruction and the film's placing, and DFT relaxed the lowest that it found, with the ceramic's lower half held and the film's outer layers rigid. There is no dipole correction. Each material's crystal and surface energy, and an insulator's band edges, were calculated once beforehand, and aren't among this design's timed runs.", "check_against_measurements": {"summary": "This method failed its check. On 45 pairs that would react, changes in the work of adhesion were 1.3 J/m² from those of liquid drops, mostly read at second hand, where 0.45 was allowed and predicting none gives 0.94. Under half of the large changes had the right sign. The drops' works were divided by 0.78, for temperature. A real drop lies on the products of its reaction, while this film lies on the unreacted crystal. The angle was not scored, and the height and any barrier are unchecked.", "properties": {}}, "warnings": ["This face's ending names its highest atoms, or an ionic crystal's highest cation, which needn't make up its whole outer plane."], "work_of_adhesion_J_per_m2": 2.62, "work_to_part_J_per_m2": 2.62, "work_to_part_before_sides_relax_J_per_m2": 3.97, "work_to_part_by_PET_MAD_J_per_m2": 2.27, "given_back_as_sides_relax_J_per_m2": {"film": 0.57, "ceramic": 0.78}, "contact_angle_degrees": 72, "metal_surface_energy_J_per_m2": 1.99, "ceramic_surface_energy_mean_of_both_faces_J_per_m2": 2.89, "first_layer_above_highest_ceramic_atom_angstrom": 1.05, "first_layer_to_nearest_ceramic_atom": {"Be–Ta": {"least_angstrom": 2.5, "mean_angstrom": 2.63, "film_atoms": 24, "film_atoms_near_the_least": 24, "near_means_within_angstrom": 0.35}, "Be–N": {"least_angstrom": 1.62, "mean_angstrom": 2.2, "film_atoms": 24, "film_atoms_near_the_least": 14, "near_means_within_angstrom": 0.35}}, "in_the_top_angstrom_of_a_cell_of_the_bare_face": "4 N and 3 Ta", "area_angstrom2": 102.1, "film_principal_strains": [0.0114, -0.049], "angle_as_laid_between_film_shortest_in_plane_bond_and_face_shortest_repeat_degrees": 7.8, "k_mesh": [3, 2, 1], "crystals": ["Ta₂N is indexed in P-31m, with a = 5.279 Å, c = 4.921 Å, as DFT relaxed it. It started from the Materials Project's entry mp-1079438, which PET-MAD relaxed first."], "structure_relaxed_by_PET_MAD": {"cell_angstrom": [[-5.792, 7.075, 0.0], [-8.641, -7.075, 0.0], [0.0, 0.0, 26.03]], "elements": ["Ta", "Ta", "Ta", "Ta", "Ta", "Ta", "N", "N", "Ta", "Ta", "Ta", "Ta", "Ta", "Ta", "N", "N", "N", "N", "Ta", "Ta", "Ta", "Ta", "Ta", "Ta", "N", "N", "Ta", "Ta", "Ta", "Ta", "Ta", "Ta", "N", "N", "N", "N", "Ta", "Ta", "Ta", "Ta", "Ta", "Ta", "N", "N", "Ta", "Ta", "Ta", "Ta", "Ta", "Ta", "N", "N", "N", "N", "Ta", "Ta", "Ta", "Ta", "Ta", "Ta", "N", "N", "Ta", "Ta", "Ta", "Ta", "Ta", "Ta", "N", "N", "N", "N", "Be", "Be", "Be", "Be", "Be", "Be", "Be", "Be", "Be", "Be", "Be", "Be", "Be", "Be", "Be", "Be", "Be", "Be", "Be", "Be", "Be", "Be", "Be", "Be", "Be", "Be", "Be", "Be", "Be", "Be", "Be", "Be", "Be", "Be", "Be", "Be", "Be", "Be", "Be", "Be", "Be", "Be", "Be", "Be", "Be", "Be", "Be", "Be", "Be", "Be", "Be", "Be", "Be", "Be", "Be", "Be", "Be", "Be", "Be", "Be", "Be", "Be", "Be", "Be", "Be", "Be", "Be", "Be", "Be", "Be", "Be", "Be", "Be", "Be", "Be", "Be", "Be", "Be", "Be", "Be", "Be", "Be", "Be", "Be", "Be", "Be", "Be", "Be", "Be", "Be", "Be", "Be", "Be", "Be", "Be", "Be"], "positions_angstrom": [[-10.752, -2.985, 5.674], [-9.327, 4.09, 5.674], [-12.839, -0.51, 5.656], [-5.622, -0.51, 5.656], [-8.921, -5.29, 5.663], [-7.496, 1.785, 5.663], [-5.354, 1.575, 5.519], [-6.779, -5.5, 5.519], [-5.172, 3.654, 5.948], [-6.596, -3.421, 5.948], [-3.223, 1.327, 5.938], [-10.44, 1.327, 5.938], [-8.438, -1.02, 5.875], [-7.014, 6.055, 5.875], [-8.677, -3.132, 5.5], [-7.253, 3.943, 5.5], [-12.303, -2.165, 6.831], [-5.086, -2.165, 6.831], [-5.487, 1.43, 7.822], [-6.912, -5.645, 7.822], [-8.816, -3.296, 7.852], [-7.391, 3.779, 7.852], [-10.763, -0.922, 7.803], [-3.546, -0.922, 7.803], [-8.65, -1.154, 7.96], [-1.434, -1.154, 7.96], [-1.248, 0.986, 8.215], [-8.465, 0.986, 8.215], [-5.119, 5.686, 8.199], [-6.543, -1.389, 8.199], [-3.157, 3.332, 8.212], [-4.582, -3.743, 8.212], [-12.25, -0.181, 9.187], [-5.033, -0.181, 9.187], [-8.388, -4.898, 9.187], [-6.963, 2.177, 9.187], [-8.823, -1.29, 10.165], [-1.576, -1.371, 10.144], [-3.552, 1.071, 10.186], [-10.78, 1.091, 10.185], [-5.488, 3.362, 10.189], [-6.961, -3.646, 10.167], [-3.369, 3.168, 10.412], [-4.806, -3.873, 10.342], [-11.768, -1.792, 10.472], [-4.521, -1.783, 10.525], [-9.88, -4.163, 10.602], [-8.454, 2.884, 10.596], [-6.545, 0.536, 10.492], [-13.725, 0.583, 10.531], [-8.335, -2.612, 13.91], [-6.624, 4.102, 13.873], [-10.254, -0.439, 11.552], [-3.038, -0.561, 11.51], [-3.526, 2.914, 12.608], [-10.906, 3.027, 12.442], [-5.456, 5.264, 12.638], [-6.992, -1.661, 12.664], [-1.492, 0.52, 12.405], [-8.767, 0.729, 12.588], [-6.631, 0.376, 12.53], [-13.857, 0.38, 12.592], [-6.34, 2.396, 12.804], [-7.957, -4.529, 12.954], [-4.565, 0.086, 13.016], [-11.824, 0.136, 13.008], [-10.008, -2.148, 12.832], [-8.475, 4.776, 12.94], [-2.882, 1.237, 13.727], [-10.385, 1.583, 13.729], [-12.066, -1.997, 12.532], [-4.868, -1.974, 12.609], [-8.055, -5.056, 15.369], [-10.218, -5.071, 14.569], [-5.02, -2.262, 14.314], [-7.077, -2.923, 14.971], [-9.355, -3.163, 15.111], [-11.544, -3.254, 15.089], [-2.434, -0.107, 14.807], [-4.469, -0.471, 15.422], [-6.457, -0.689, 15.119], [-8.598, -1.042, 14.822], [-10.86, -1.262, 15.181], [-12.983, -1.538, 15.11], [-3.718, 1.726, 15.061], [-5.771, 1.344, 15.202], [-7.865, 1.057, 15.114], [-10.074, 0.676, 15.053], [-12.385, 0.366, 15.43], [-8.416, -6.874, 14.282], [-5.11, 3.514, 14.877], [-7.364, 3.188, 15.063], [-9.447, 2.746, 14.638], [-5.858, -4.795, 14.818], [-6.656, 5.388, 14.949], [-3.137, -2.221, 15.356], [-6.897, -4.0, 16.909], [-9.069, -4.263, 16.997], [-4.032, -1.62, 17.077], [-6.155, -1.928, 16.898], [-8.317, -2.22, 16.931], [-10.492, -2.517, 16.932], [-9.756, -6.317, 16.785], [-3.309, 0.442, 16.922], [-5.522, 0.169, 17.019], [-7.647, -0.162, 16.902], [-9.782, -0.454, 16.892], [-11.95, -0.788, 17.018], [-11.221, -4.574, 16.865], [-4.764, 2.227, 16.909], [-6.932, 1.947, 16.927], [-9.092, 1.636, 16.864], [-11.253, 1.327, 16.919], [-7.626, -6.046, 17.085], [-12.697, -2.808, 16.89], [-6.209, 4.019, 16.92], [-8.362, 3.683, 16.982], [-4.723, -3.664, 16.8], [-14.131, -0.993, 16.895], [-1.879, -1.308, 16.892], [-7.911, -4.8, 18.745], [-10.075, -5.095, 18.745], [-5.03, -2.442, 18.745], [-7.195, -2.736, 18.745], [-9.359, -3.031, 18.745], [-11.523, -3.326, 18.745], [-2.15, -0.084, 18.745], [-4.314, -0.378, 18.745], [-6.478, -0.673, 18.745], [-8.643, -0.968, 18.745], [-10.807, -1.263, 18.745], [-12.971, -1.557, 18.745], [-3.598, 1.685, 18.745], [-5.762, 1.39, 18.745], [-7.926, 1.096, 18.745], [-10.091, 0.801, 18.745], [-12.255, 0.506, 18.745], [-8.627, -6.863, 18.745], [-5.046, 3.454, 18.745], [-7.21, 3.159, 18.745], [-9.375, 2.864, 18.745], [-5.747, -4.505, 18.745], [-6.494, 5.222, 18.745], [-2.866, -2.147, 18.745], [-6.951, -4.014, 20.53], [-9.115, -4.309, 20.53], [-4.07, -1.656, 20.53], [-6.234, -1.95, 20.53], [-8.399, -2.245, 20.53], [-10.563, -2.54, 20.53], [-9.831, -6.372, 20.53], [-3.354, 0.408, 20.53], [-5.518, 0.113, 20.53], [-7.683, -0.182, 20.53], [-9.847, -0.477, 20.53], [-12.011, -0.771, 20.53], [-11.279, -4.604, 20.53], [-4.802, 2.176, 20.53], [-6.966, 1.882, 20.53], [-9.131, 1.587, 20.53], [-11.295, 1.292, 20.53], [-7.667, -6.077, 20.53], [-12.727, -2.835, 20.53], [-6.25, 3.945, 20.53], [-8.414, 3.65, 20.53], [-4.786, -3.719, 20.53], [-14.175, -1.066, 20.53], [-1.906, -1.361, 20.53]]}, "structure_relaxed_by_DFT": {"cell_angstrom": [[-5.792, 7.075, 0.0], [-8.641, -7.075, 0.0], [0.0, 0.0, 26.03]], "elements": ["Ta", "Ta", "Ta", "Ta", "Ta", "Ta", "N", "N", "Ta", "Ta", "Ta", "Ta", "Ta", "Ta", "N", "N", "N", "N", "Ta", "Ta", "Ta", "Ta", "Ta", "Ta", "N", "N", "Ta", "Ta", "Ta", "Ta", "Ta", "Ta", "N", "N", "N", "N", "Ta", "Ta", "Ta", "Ta", "Ta", "Ta", "N", "N", "Ta", "Ta", "Ta", "Ta", "Ta", "Ta", "N", "N", "N", "N", "Ta", "Ta", "Ta", "Ta", "Ta", "Ta", "N", "N", "Ta", "Ta", "Ta", "Ta", "Ta", "Ta", "N", "N", "N", "N", "Be", "Be", "Be", "Be", "Be", "Be", "Be", "Be", "Be", "Be", "Be", "Be", "Be", "Be", "Be", "Be", "Be", "Be", "Be", "Be", "Be", "Be", "Be", "Be", "Be", "Be", "Be", "Be", "Be", "Be", "Be", "Be", "Be", "Be", "Be", "Be", "Be", "Be", "Be", "Be", "Be", "Be", "Be", "Be", "Be", "Be", "Be", "Be", "Be", "Be", "Be", "Be", "Be", "Be", "Be", "Be", "Be", "Be", "Be", "Be", "Be", "Be", "Be", "Be", "Be", "Be", "Be", "Be", "Be", "Be", "Be", "Be", "Be", "Be", "Be", "Be", "Be", "Be", "Be", "Be", "Be", "Be", "Be", "Be", "Be", "Be", "Be", "Be", "Be", "Be", "Be", "Be", "Be", "Be", "Be", "Be"], "positions_angstrom": [[-10.752, -2.985, 5.674], [-9.327, 4.09, 5.674], [-12.839, -0.51, 5.656], [-5.622, -0.51, 5.656], [-8.921, -5.29, 5.663], [-7.496, 1.785, 5.663], [-5.354, 1.575, 5.519], [-6.779, -5.5, 5.519], [-5.172, 3.654, 5.948], [-6.596, -3.421, 5.948], [-3.223, 1.327, 5.938], [-10.44, 1.327, 5.938], [-8.438, -1.02, 5.875], [-7.014, 6.055, 5.875], [-8.677, -3.132, 5.5], [-7.253, 3.943, 5.5], [-12.303, -2.165, 6.831], [-5.086, -2.165, 6.831], [-5.487, 1.43, 7.822], [-6.912, -5.645, 7.822], [-8.816, -3.296, 7.852], [-7.391, 3.779, 7.852], [-10.763, -0.922, 7.803], [-3.546, -0.922, 7.803], [-8.65, -1.154, 7.96], [-1.434, -1.154, 7.96], [-1.248, 0.986, 8.215], [-8.465, 0.986, 8.215], [-5.119, 5.686, 8.199], [-6.543, -1.389, 8.199], [-3.157, 3.332, 8.212], [-4.582, -3.743, 8.212], [-12.25, -0.181, 9.187], [-5.033, -0.181, 9.187], [-8.388, -4.898, 9.187], [-6.963, 2.177, 9.187], [-8.858, -1.274, 10.132], [-1.592, -1.347, 10.121], [-3.552, 1.067, 10.194], [-10.774, 1.098, 10.185], [-5.461, 3.368, 10.166], [-6.951, -3.642, 10.137], [-3.353, 3.171, 10.423], [-4.795, -3.857, 10.362], [-11.763, -1.787, 10.49], [-4.535, -1.776, 10.534], [-9.871, -4.161, 10.573], [-8.45, 2.9, 10.567], [-6.541, 0.528, 10.502], [-13.73, 0.569, 10.535], [-8.329, -2.622, 13.929], [-6.604, 4.094, 13.896], [-10.26, -0.438, 11.521], [-3.044, -0.567, 11.504], [-3.458, 2.904, 12.612], [-10.92, 3.012, 12.44], [-5.427, 5.246, 12.617], [-6.984, -1.665, 12.639], [-1.498, 0.497, 12.412], [-8.775, 0.711, 12.58], [-6.633, 0.354, 12.543], [-13.842, 0.35, 12.611], [-6.361, 2.377, 12.784], [-7.963, -4.541, 12.897], [-4.581, 0.084, 12.961], [-11.816, 0.118, 12.955], [-9.971, -2.139, 12.802], [-8.44, 4.783, 12.863], [-2.874, 1.2, 13.758], [-10.398, 1.587, 13.759], [-12.045, -2.007, 12.532], [-4.852, -1.988, 12.623], [-8.043, -5.064, 15.339], [-10.182, -5.104, 14.616], [-5.015, -2.253, 14.316], [-7.048, -2.917, 14.957], [-9.355, -3.163, 15.123], [-11.52, -3.238, 15.051], [-2.387, -0.131, 14.819], [-4.462, -0.476, 15.402], [-6.451, -0.681, 15.079], [-8.58, -1.002, 14.795], [-10.852, -1.257, 15.162], [-12.972, -1.539, 15.069], [-3.713, 1.747, 15.057], [-5.757, 1.345, 15.181], [-7.831, 1.069, 15.06], [-10.041, 0.67, 15.051], [-12.402, 0.363, 15.415], [-8.415, -6.894, 14.306], [-5.066, 3.512, 14.834], [-7.336, 3.174, 15.083], [-9.42, 2.754, 14.629], [-5.886, -4.78, 14.81], [-6.628, 5.386, 14.948], [-3.131, -2.209, 15.316], [-6.875, -3.968, 16.892], [-9.035, -4.247, 16.991], [-4.002, -1.605, 17.073], [-6.132, -1.905, 16.879], [-8.29, -2.192, 16.925], [-10.463, -2.504, 16.925], [-9.74, -6.308, 16.787], [-3.277, 0.455, 16.914], [-5.489, 0.181, 17.019], [-7.62, -0.138, 16.889], [-9.753, -0.446, 16.891], [-11.927, -0.763, 17.018], [-11.188, -4.573, 16.839], [-4.747, 2.249, 16.905], [-6.908, 1.97, 16.92], [-9.085, 1.67, 16.843], [-11.236, 1.352, 16.908], [-7.601, -6.018, 17.089], [-12.665, -2.787, 16.888], [-6.168, 4.044, 16.914], [-8.336, 3.718, 16.976], [-4.71, -3.649, 16.775], [-14.101, -0.966, 16.869], [-1.842, -1.29, 16.884], [-7.894, -4.788, 18.752], [-10.058, -5.083, 18.752], [-5.014, -2.43, 18.752], [-7.178, -2.725, 18.752], [-9.342, -3.02, 18.752], [-11.506, -3.314, 18.752], [-2.134, -0.072, 18.752], [-4.298, -0.367, 18.752], [-6.462, -0.662, 18.752], [-8.626, -0.956, 18.752], [-10.79, -1.251, 18.752], [-12.955, -1.546, 18.752], [-3.582, 1.697, 18.752], [-5.746, 1.402, 18.752], [-7.91, 1.107, 18.752], [-10.074, 0.812, 18.752], [-12.238, 0.518, 18.752], [-8.61, -6.852, 18.752], [-5.03, 3.465, 18.752], [-7.194, 3.171, 18.752], [-9.358, 2.876, 18.752], [-5.73, -4.494, 18.752], [-6.478, 5.234, 18.752], [-2.85, -2.135, 18.752], [-6.934, -4.002, 20.537], [-9.098, -4.297, 20.537], [-4.054, -1.644, 20.537], [-6.218, -1.939, 20.537], [-8.382, -2.234, 20.537], [-10.546, -2.528, 20.537], [-9.814, -6.36, 20.537], [-3.338, 0.419, 20.537], [-5.502, 0.125, 20.537], [-7.666, -0.17, 20.537], [-9.83, -0.465, 20.537], [-11.994, -0.76, 20.537], [-11.263, -4.592, 20.537], [-4.786, 2.188, 20.537], [-6.95, 1.893, 20.537], [-9.114, 1.598, 20.537], [-11.278, 1.304, 20.537], [-7.65, -6.066, 20.537], [-12.711, -2.823, 20.537], [-6.234, 3.957, 20.537], [-8.398, 3.662, 20.537], [-4.77, -3.708, 20.537], [-14.159, -1.054, 20.537], [-1.89, -1.349, 20.537]]}, "notes_on_the_results": {"warnings": ["The ceramic's top, from which the height is taken, is at its highest N, and 0.33 Å above the bare face's. Of the atoms in its outer 1 Å, 4 of 8 N have risen by 0.16 to 0.33 Å, 6 of 9 Ta have risen by 0.11 to 0.23 Å and 4 of 8 N have sunk by 0.22 to 0.32 Å. The rest have kept their heights within 0.1 Å.", "By PET-MAD's energies of known phases, these two would react, by 0.15 eV an atom. This is their contact before any new phase has grown."]}, "run_times": ["search of a film's placings with PET-MAD (168 atoms): 191 s on 16 vCPUs (Intel Xeon).", "r²SCAN+rVV10 relaxation of a slab, 5 runs (72 to 168 atoms): 63 to 771 s each on 16 vCPUs (AMD EPYC, Intel Xeon)."]}